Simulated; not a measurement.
{"formula": "Co4Pt", "space_group": "I4/m", "property": "Bader charges", "method": {"name": "r²SCAN, with Bader's analysis of the density", "program": "our DFT code", "known_error": "In our tests on over 100 crystals, our DFT code's and VASP's mean charges of an element differed by 0.01 e in the median, and by about 0.3 e at most, in perchlorates, where our DFT code's match a calculation with all the electrons."}, "notes": ["A Bader charge is not an oxidation state: in a salt it's usually smaller, and in an alloy it also counts how the atoms share the space.", "Our own script averages the atoms' charges, and gives any maximum of the density on a bond between two like atoms of a non-metal or metalloid to those atoms.", "Electrons between the atoms, as in an electride, count as an atom's unless the density has a maximum there.", "The values leave out spin–orbit coupling.", "The remaining notes are on the crystal's structure and ground state.", "r²SCAN puts the magnetic metals Cr, Fe and Co too low in energy beside many of their compounds, so one that has been made can seem unstable, most of all where that element is among its competing phases.", "r²SCAN can give a metal moments that are too large, or that the real one lacks, and can choose the wrong order."], "structure": {"cell": {"a": 5.739, "c": 3.606}, "sites": [["Co", "8h", 0.192, 0.4047, 0], ["Pt", "2a", 0, 0, 0]], "relaxed_in": "r²SCAN", "starting_structure": "a calculated one from the Alexandria database"}, "values": {"mean_charges_e": {"Co": 0.23, "Pt": -0.93}, "mean_basin_volumes_Å3": {"Co": 10.5, "Pt": 17.3}}, "ground_state": {"method": "r²SCAN", "program": "our DFT code", "energy_above_hull_meV_per_atom": 58, "magnetic_order": "ferromagnetic"}, "run_times": {"this_property": ["Our DFT code, r²SCAN single point with Bader charges (5 atoms, 1,440 k-points, spin-polarised): 1.7 min on 4 vCPUs (AMD EPYC)."]}}